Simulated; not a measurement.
{"formula": "V5Mo7", "space_group": "C2/m", "property": "electric field gradients and quadrupole couplings", "method": {"name": "r²SCAN", "program": "dft", "known_error": "In our tests on 74 crystals, 83 quadrupole couplings of various elements lay typically 10% from the measured ones, and within 25% four times in five, though small ones can be far off."}, "notes": ["The gradients are for atoms at rest. Vzz is the tensor's principal value of largest size. A coupling is the size of eQVzz/h, for the isotope's tabulated quadrupole moment Q (Stone, IAEA, INDC(NDS)-0833, 2021). A site's number counts its element's sites in the structure's order."], "caution": "Some of these results are doubtful; see the notes after them.", "structure": {"cell": {"a": 12.985, "b": 3.077, "c": 8.747, "beta": 90.04}, "sites": [["V", "2a", 0, 0, 0], ["V", "4i", 0.1666, 0, 0.7477], ["V", "4i", 0.3317, 0, 0.5], ["Mo", "2c", 0, 0, 0.5], ["Mo", "4i", 0.1684, 0, 0.2526], ["Mo", "4i", 0.334, 0, 0.0001], ["Mo", "4i", 0.4982, 0, 0.2504]], "relaxed_in": "r²SCAN", "starting_structure": "a calculated one from the Alexandria database"}, "values": {"sites": {"V1": {"Vzz_1e21_V_per_m2": -0.13, "asymmetry": 0.96, "Vzz_axis": "at 75° to its shortest bond (to Mo)", "isotope": "51V", "quadrupole_coupling_size_MHz": 0.159, "highest_NQR_line_MHz": 0.031}, "V2": {"Vzz_1e21_V_per_m2": 0.19, "asymmetry": 0.45, "Vzz_axis": "at 85° to its shortest bond (to Mo)", "isotope": "51V", "quadrupole_coupling_size_MHz": 0.236, "highest_NQR_line_MHz": 0.05}, "V3": {"Vzz_1e21_V_per_m2": 0.25, "asymmetry": 0.17, "Vzz_axis": "at 82° to its shortest bond (to V)", "isotope": "51V", "quadrupole_coupling_size_MHz": 0.318, "highest_NQR_line_MHz": 0.068}, "Mo1": {"Vzz_1e21_V_per_m2": null}, "Mo2": {"Vzz_1e21_V_per_m2": null}, "Mo3": {"Vzz_1e21_V_per_m2": -0.99, "asymmetry": 0.19, "isotope": "95Mo", "quadrupole_coupling_size_MHz": 0.525, "highest_NQR_line_MHz": 0.156}, "Mo4": {"Vzz_1e21_V_per_m2": null}}}, "ground_state": {"method": "r²SCAN", "program": "dft", "energy_above_hull_meV_per_atom": 17, "magnetic_order": "none"}, "notes_on_the_results": {"notes": ["In 10²¹ V/m², Vzz comes out as −0.46 (asymmetry 0.85) at Mo1, −0.56 (asymmetry 0.78) at Mo2 and −0.52 (asymmetry 0.98) at Mo4. That isn't given as a value, since it changes much with the k-points.", "At V1, a coarser mesh of k-points changes the gradient by 30%.", "At V2, a coarser mesh of k-points changes the gradient by 16%.", "At V3, a coarser mesh of k-points changes the gradient by 11%.", "By Löwdin's projections, V1's d orbitals hold 3.89 electrons, and dxy + dx²−y² − (dxz + dyz)/2 − dz² is +0.02, with z along the axis of Vzz; V2's d orbitals hold 3.91 electrons, and dxy + dx²−y² − (dxz + dyz)/2 − dz² is 0.00, with z along the axis of Vzz; V3's d orbitals hold 3.93 electrons, and dxy + dx²−y² − (dxz + dyz)/2 − dz² is +0.03, with z along the axis of Vzz. These counts move charge from anions to cations, so they compare only between sites with like neighbours, and to about 0.03 electron. A positive imbalance makes Vzz more positive, but uneven p orbitals, which aren't counted, often outweigh it.", "At Mo3, a coarser mesh of k-points may change the gradient by up to a quarter, or by 0.04 × 10²¹ V/m² where it is small.", "Where the asymmetry is near 1, Vzz's sign and axis say little."]}, "run_times": {"this_property": ["r²SCAN single point with electric field gradients, 2 runs (12 atoms): 11 s (480 k-points) and 25 s (1,152 k-points) on 16 vCPUs (AMD EPYC).", "r²SCAN single point (12 atoms, 480 k-points): 16 s on 16 vCPUs (AMD EPYC).", "Together these used 14 vCPU-minutes."]}}